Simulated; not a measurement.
{"formula": "SrYAu2Ga2", "space_group": "P-3m1", "property": "orbital make-up of the electronic states", "method": {"name": "r²SCAN, with Löwdin's projections of the states", "program": "our DFT code", "known_error": "In our tests on 61 crystals, our DFT code and VASP agreed within 0.05 eV on a centre and 1 point on a share nine times in ten, but another choice of orbitals often changes a share by 10 to 60% of itself, and typically moves a centre by 0.1 eV, or by 0.3 for an early metal's d and 0.7 for a metal's p."}, "notes": ["Our DFT code projects the states on free atoms' orbitals, made orthogonal by Löwdin's method, and our own script averages over energy, so counts and shares are approximate.", "A shell's centre is the mean energy of the middle 80% of its filled states, over all its element's atoms, and its marks are the means around their 10% and 90% points. Its count includes its share of the bonds, so a formally empty shell has one too.", "Energies are from the Fermi level, and states are counted down to −12 eV, or −17 for Y 4d, Ga 4s and Ga 4p. A shell may have gaps between its marks, so its centre is a mean and needn't be a level. Weight in a distant band can pull a mark far out, and the centre too.", "Densities of states are of both spins, and are converged to about 5%, except beside narrow peaks and in dips. Those at the Fermi level are averaged over about 0.1 eV, so beside a steep edge they take in its tail.", "The rest of the states lies in shells that aren't named, such as most elements' outer s, or in no orbital, as between the atoms. Most metals' empty p shells aren't projected on, so their neighbours' counts and shares take in part of that weight.", "The empty d shell of Sr is projected on for the shares, and not for the counts.", "The d shells of Sr and Y are wide enough to take in part of the neighbours' states, so their weight in the filled states and at the Fermi level can be too high.", "These states are calculated without spin–orbit coupling, which would split Au 5d."], "values": {"filled_shells": {"Y 4d": {"electrons_per_atom": 2.2, "centre_eV": -2.8, "lower_mark_eV": -6.8, "upper_mark_eV": -0.3}, "Au 5d": {"electrons_per_atom": 9.6, "centre_eV": -4.89, "lower_mark_eV": -5.7, "upper_mark_eV": -4.0}, "Ga 4s": {"electrons_per_atom": 1.4, "centre_eV": -6.28, "lower_mark_eV": -8.2, "upper_mark_eV": -2.3}, "Ga 4p": {"electrons_per_atom": 2.7, "centre_eV": -2.2, "lower_mark_eV": -5.5, "upper_mark_eV": -0.3}}, "states_at_the_fermi_level_per_eV_per_atom": 0.47, "mean_states_per_eV_per_atom_in_ranges_from_the_fermi_level": {"−1.5 to 0 eV": 0.54, "−0.3 to 0 eV": 0.61, "0 to 0.3 eV": 0.39, "0 to 1.5 eV": 0.36}, "shares_at_the_fermi_level_percent": {"Ga 4p": 44, "Y 4d": 25, "Sr 4d": 14, "Au 5d": 8, "Ga 4s": 1, "the rest": 8}, "states_at_the_fermi_level_per_eV_per_atom_of_its_element": {"Sr 4d": 0.41, "Y 4d": 0.72, "Au 5d": 0.11, "Ga 4s": 0.015, "Ga 4p": 0.62}}, "structure": {"cell": {"a": 4.578, "c": 7.576}, "sites": [["Sr", "1a", 0, 0, 0], ["Y", "1b", 0, 0, 0.5], ["Au", "2d", "1/3", "2/3", 0.2963], ["Ga", "2d", "1/3", "2/3", 0.7064]], "relaxed_in": "r²SCAN", "starting_structure": "a calculated one from the Alexandria database"}, "ground_state": {"method": "r²SCAN", "program": "our DFT code", "energy_above_hull_meV_per_atom": 0, "magnetic_order": "none"}, "notes_on_the_results": {"notes": ["Within 1.5 eV of the Fermi level the density of states, per eV and atom and averaged over about 0.1 eV, is highest (0.74) at −0.90 eV. It stays above half of that from −1.23 to +0.18 eV. Within 1.5 eV of the Fermi level it is lowest (0.27) at +0.50 eV."]}, "run_times": {"this_property": ["Our DFT code, r²SCAN single point with density of states, 2 runs (6 atoms, 405 k-points, 2,601-point k-mesh for the density of states): 11 to 14 s each on 16 vCPUs (AMD EPYC).", "Of these, the runs added for the analysis of the shells (methods run: r²SCAN) used 2.9 vCPU-minutes.", "Of these, the runs added for the analysis of the Fermi level (methods run: r²SCAN) used 3.7 vCPU-minutes.", "A calculation may also rest on runs that weren't added for it."]}}